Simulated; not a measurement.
{"formula": "Ba8Al10O5(BO3)12", "space_group": "P-1", "property": "point defect", "of": {"defect": "interstitial H"}, "method": {"name": "HSE06 supercell at one k-point, with the atoms held where r²SCAN left them after a search in PBEsol, and corrected for its size", "program": "VASP 6.6.1, with our DFT code for the band gap and the permittivities, and pydefect 0.10.1 for the correction", "known_error": "Hydrogen's levels were 0.09 eV from measured ones on average in eight semiconductors, though in wide gaps it came out deep where a shallow state is also seen."}, "notes": ["Charges from +1 to −1 were calculated, in a supercell of 71 atoms whose images lie 9.3 Å apart. There, at one mean-value k-point, away from Γ, VASP relaxed eleven defect structures with PBEsol, and then, with r²SCAN, the best at each charge that the defect held. A relaxation stops, often at its first step in the second functional, once it is predicted to gain under 4 meV more in the first or 8 meV in the second, and that gain is counted. One that runs out of steps may have up to 50 meV left. The size correction (after Kumagai and Oba) uses a static permittivity of 7.8 to 8.7 by axis.", "Only its likeliest places were calculated, so a lower one may have been missed. Only the nearest neighbours are listed, so longer bonds may be left out.", "The remaining notes are on the crystal's structure and ground state.", "The gap in r²SCAN is typically 20 to 30% too narrow, by our tests."], "caution": "Some of these results are doubtful; see the notes after them.", "structure": {"cell": {"a": 9.255, "b": 9.823, "c": 11.109, "alpha": 76.17, "beta": 73.37, "gamma": 78.04}, "sites": [["Ba", "2i", 0.2764, 0.448, 0.8558], ["Ba", "2i", 0.2891, 0.5565, 0.443], ["Ba", "2i", 0.2897, 0.072, 0.4465], ["Ba", "2i", 0.3041, 0.9251, 0.8476], ["Al", "2i", 0.0481, 0.1605, 0.0073], ["Al", "2i", 0.0797, 0.292, 0.7068], ["Al", "2i", 0.0839, 0.7888, 0.7035], ["Al", "2i", 0.3696, 0.863, 0.2045], ["Al", "2i", 0.3973, 0.3659, 0.1866], ["B", "2i", 0.0605, 0.9243, 0.3369], ["B", "2i", 0.0685, 0.426, 0.3344], ["B", "2i", 0.3195, 0.151, 0.0915], ["B", "2i", 0.3823, 0.6585, 0.0601], ["B", "2i", 0.401, 0.2154, 0.6562], ["B", "2i", 0.4035, 0.7153, 0.645], ["O", "1a", 0, 0, 0], ["O", "2i", 0.0344, 0.562, 0.3595], ["O", "2i", 0.0372, 0.0622, 0.3529], ["O", "2i", 0.053, 0.6355, 0.6663], ["O", "2i", 0.0594, 0.1353, 0.6659], ["O", "2i", 0.0593, 0.2857, 0.8665], ["O", "2i", 0.0746, 0.7686, 0.8643], ["O", "2i", 0.2041, 0.8472, 0.3304], ["O", "2i", 0.214, 0.3568, 0.3209], ["O", "2i", 0.2408, 0.1173, 0.0185], ["O", "2i", 0.2741, 0.3138, 0.6346], ["O", "2i", 0.2756, 0.8153, 0.6274], ["O", "2i", 0.3243, 0.2898, 0.0887], ["O", "2i", 0.3624, 0.7981, 0.0747], ["O", "2i", 0.3814, 0.554, 0.1672], ["O", "2i", 0.3953, 0.0429, 0.1674], ["O", "2i", 0.4039, 0.6351, 0.939], ["O", "2i", 0.4217, 0.5838, 0.6215], ["O", "2i", 0.4371, 0.0916, 0.6162], ["O", "2i", 0.4831, 0.2482, 0.7308], ["O", "2i", 0.4957, 0.2475, 0.3013]], "relaxed_in": "r²SCAN", "starting_structure": "a calculated one from the Materials Project"}, "values": {"host_band_gap_eV": 6.25, "stable_charges": [1, -1], "transition_levels": [{"charges": "+1/-1", "above_valence_band_eV": 3.96, "below_conduction_band_eV": 2.29}]}, "ground_state": {"method": "r²SCAN", "program": "our DFT code", "energy_above_hull_meV_per_atom": 0, "magnetic_order": "none"}, "notes_on_the_results": {"notes": ["VASP then ran HSE06 on four of the defect's structures and on the perfect cell, with the atoms held. Those are the states that were stable in r²SCAN or might become so, and the hybrid hasn't tested any other charge. The valence-band top is the perfect cell's highest level, moved by r²SCAN's step from its k-point to the true top, and the gap of 6.2 eV is HSE06's by our DFT code.", "As the Fermi level rises through the gap, the defect's charge goes from +1 to −1. (+1/−1) lies 3.96 eV above the valence-band top and 2.29 eV below the conduction-band bottom. It takes more than one electron at once (negative U), and there the charge 0 lies 1.16 eV higher.", "Counting from the valence-band top, the study from r²SCAN's energies, in the same gap, has (+1/−1) at 3.88 eV.", "At a charge of +1, it has 1 O at 0.97 Å, and one O atom has moved 1.6 Å towards it. At a charge of −1, it has 1 B at 1.27 Å.", "In r²SCAN the lowest state at a charge of −1 came from the proton's own structure, and lies 0.23 eV below the best from the other starting structures.", "HSE06 often makes so wide a gap too narrow, by a few tenths of an eV or, in the widest, by over 2 eV, so levels may lie further from one edge or both than is given, and one just inside the true gap may be missed."]}, "run_times": {"this_property": ["Our DFT code, r²SCAN single point (71 atoms, 12 k-points): 17 s on 16 vCPUs (AMD EPYC).", "Our DFT code, HSE06 single point with band energies (71 atoms, 6 k-points, bands at 3 k-points): 6.1 min on 32 vCPUs (AMD EPYC).", "Our DFT code, r²SCAN single point with band energies (71 atoms, 36 k-points, bands at 4 k-points): 32 s on 16 vCPUs (AMD EPYC).", "Our DFT code, r²SCAN DFPT Γ-point phonons, permittivity and Born charges with their ground state (71 atoms, 12 k-points, further k-points of its own for the field's response): 5.9 min on 16 vCPUs (AMD EPYC).", "pydefect, finite-size charge corrections, 16 runs: 2 to 3 s each on 4 vCPUs (AMD EPYC), summing to 34 s.", "Its runs, timed or not, include those on the perfect crystal, and the semilocal search for the defect's structures."]}}